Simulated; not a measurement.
{"formula": "ZrTi2PtN", "space_group": "P4/mmm", "property": "orbital make-up of the electronic states", "method": {"name": "r²SCAN, with Löwdin's projections of the states", "program": "our DFT code", "known_error": "In our tests on 61 crystals, our DFT code and VASP agreed within 0.05 eV on a centre and 1 point on a share nine times in ten, but another choice of orbitals often changes a share by 10 to 60% of itself, and typically moves a centre by 0.1 eV, or by 0.3 for an early metal's d and 0.7 for a metal's p."}, "notes": ["Our DFT code projects the states on free atoms' orbitals, made orthogonal by Löwdin's method, and our own script averages over energy, so counts and shares are approximate.", "A shell's centre is the mean energy of the middle 80% of its filled states, over all its element's atoms, and its marks are the means around their 10% and 90% points. Its count includes its share of the bonds, so a formally empty shell has one too.", "What a shell has below the lowest energy that is counted, as in the 2s bands of N, O and F, is left out, so its count can be short.", "Energies are from the Fermi level, and states are counted down to −12 eV. A shell may have gaps between its marks, so its centre is a mean and needn't be a level. Weight in a distant band can pull a mark far out, and the centre too.", "Densities of states are of both spins, and are converged to about 5%, except beside narrow peaks and in dips. Those at the Fermi level are averaged over about 0.1 eV, so beside a steep edge they take in its tail.", "The rest of the states lies in shells that aren't named, such as most elements' outer s, or in no orbital, as between the atoms. Most metals' empty p shells aren't projected on, so their neighbours' counts and shares take in part of that weight.", "These states are calculated without spin–orbit coupling, which would split Pt 5d."], "caution": "The crystal's structure or ground state is in some doubt; see the notes after the results.", "structure": {"cell": {"a": 4.098, "c": 4.408}, "sites": [["Zr", "1a", 0, 0, 0], ["Ti", "2e", 0, 0.5, 0.5], ["Pt", "1c", 0.5, 0.5, 0], ["N", "1b", 0, 0, 0.5]], "relaxed_in": "r²SCAN", "starting_structure": "a calculated one from the Alexandria database"}, "values": {"filled_shells": {"Zr 4d": {"electrons_per_atom": 2.9, "centre_eV": -2.8, "lower_mark_eV": -5.8, "upper_mark_eV": -0.5}, "Ti 3d": {"electrons_per_atom": 2.7, "centre_eV": -2.13, "lower_mark_eV": -5.6, "upper_mark_eV": -0.3}, "Pt 5d": {"electrons_per_atom": 8.9, "centre_eV": -3.62, "lower_mark_eV": -4.4, "upper_mark_eV": -2.4}, "N 2p": {"electrons_per_atom": 4.1, "centre_eV": -5.4, "lower_mark_eV": -6.7, "upper_mark_eV": -3.7}}, "states_at_the_fermi_level_per_eV_per_atom": 0.61, "mean_states_per_eV_per_atom_in_ranges_from_the_fermi_level": {"−1.5 to 0 eV": 0.72, "−0.3 to 0 eV": 0.57, "0 to 0.3 eV": 0.7, "0 to 1.5 eV": 0.89}, "shares_at_the_fermi_level_percent": {"Ti 3d": 67, "Zr 4d": 16, "Pt 5d": 8, "N 2p": 1, "the rest": 8}, "states_at_the_fermi_level_per_eV_per_atom_of_its_element": {"Zr 4d": 0.48, "Ti 3d": 1.02, "Pt 5d": 0.24, "N 2p": 0.033}}, "ground_state": {"method": "r²SCAN", "program": "our DFT code", "energy_above_hull_meV_per_atom": 65, "magnetic_order": "ferromagnetic", "kind_of_order_is_decided_in_this_method": false}, "notes_on_the_results": {"notes": ["Within 1.5 eV of the Fermi level the density of states, per eV and atom and averaged over about 0.1 eV, is highest (1.13) at +1.00 eV. Within 1.5 eV of the Fermi level it is lowest (0.52) at the lower end of that range.", "The remaining notes are on the crystal's structure and ground state.", "DFT often gives a metal weak moments that the real one lacks, so this one's may not be real."]}, "run_times": {"this_property": ["Our DFT code, r²SCAN single point with density of states, 2 runs (5 atoms, 3,840-point k-mesh for the density of states, spin-polarised): 18 s (648 k-points) and 28 s (2,028 k-points) on 16 vCPUs (AMD EPYC)."]}}